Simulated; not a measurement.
{"step": "N–H + H on an anion → bare N + H₂, in a cell of charge +1", "site": "a dangling bond on N, backed by two Si", "place": "4.8 Å into the amorphous Si₃N₄ from interface 2, the N face, (000-1), of Al₀.₂₅Ga₀.₇₅N under Si₃N₄", "stack": "Si₃N₄ on the polar faces of Al₀.₂₅Ga₀.₇₅N", "series": ["the step X–H + H on an anion → bare X + H₂, in a cell of charge +1 (X is the site's own atom), at the dangling bonds in a stack of Si₃N₄ on the polar faces of Al₀.₂₅Ga₀.₇₅N"], "model": "The clean cell has 292 atoms and is 11.5 × 11.5 Å in the plane. It repeats 12 Å of Al₀.₂₅Ga₀.₇₅N and 11 Å of amorphous Si₃N₄, with no vacuum. In the plane the Al₀.₂₅Ga₀.₇₅N has r²SCAN's lattice constant of GaN (a = 3.184 Å). About a quarter of each plane's cations are Al, at random, but its band edges are an ordered alloy's. The film is one small network of about 3.0 g/cm³, which stands in for the glass. 10% of its atoms are H, which its band edges and permittivity leave out. Interface 1 has ten Ga–N and three Al–N bonds to the film. Interface 2 has seven N–Si bonds to the film, with three threefold N atoms left unbonded to it. Both faces' bonding was chosen by counting electrons, to fill every bond and to offset the crystal's polarisation. In r²SCAN the highest filled level, which lies mostly on N in the film, is 0.5 eV over the channel's valence edge. The cell has one twofold N atom, five fourfold N atoms and one fivefold Si atom. The cell has the bonds of a model of Si₃N₄ on the polar faces of GaN. That is one of 48 networks that were annealed by switching bonds under a model of springs, with 21 H atoms on chosen sorts of site. The learned potential PET-MAD relaxed the lowest, and r²SCAN chose among eight for a low energy, a clean gap, a small field in the channel and a usual density. The cell was aged until 47 anneals and pushes with PET-MAD proposed nothing that r²SCAN put 0.01 eV lower. r²SCAN then relaxed its atoms and its period. A real interface has many local structures, and this is only one.", "method": "Plane-wave PAW DFT in our DFT code, with waves that fade out about a cutoff of 510 eV and end at 561, the one k-point (¼, ¼, ¼) and 0.01 eV of Gaussian smearing. A model of springs sketched routes for this step, with its possible partners and the sides from which they meet. A learned potential followed those, and proposed 4 routes. The meta-GGA r²SCAN took a single point at each one's top, and relaxed the ends of the lowest 3, with all atoms free in a fixed lattice. It ran a climbing-image nudged elastic band of five inner images on 2 of them, and the one with about the lowest top is given, with a preference for the named bonds and for low ends. The values in the screened hybrid HSE06 and the double range-separated hybrid HISS are single points on r²SCAN's structures. A charge's periodic images are removed by this study's own solution of Komsa and Pasquarello's model for layered dielectrics. A band edge is the bulk's in the same functional, lined up by the potential in its layer. Every functional's start, top and end were solved with a search for lower electronic states. This is one step at one site of one model, and another mechanism can be lower. The energies have no vibrations, tunnelling or temperature.", "known_errors": "Against 10 measured activation energies of H₂'s reaction with dangling bonds and of the H's loss, with zero-point terms, HSE06 was 0.35 eV off on average (16% of their size). That missed our marks, but beat predicting no change between like cases. The others' mean misses were: HISS 0.36 eV (17%), r²SCAN 0.39 eV (18%). At the Si and Ge of a channel, its barriers counted from H₂ in the gas were on average 0.33 eV too low (21%), and its energies to free an H atom 0.48 eV too high (18%). Some of the measured barriers count from H₂ dissolved in the oxide, which could move that first error by 0.1 eV (6%) either way. Those are all in Si, SiGe, SiC or SiO₂, and no other material's, passivant's or step's energy was checked. This stack's HSE06 barrier for holes from Al₀.₂₅Ga₀.₇₅N into amorphous Si₃N₄, at its (0001) face, is 0.83 eV (19% of the latter layer's calculated gap) under one laboratory's measurement. This stack's HSE06 barrier for electrons from Al₀.₂₅Ga₀.₇₅N into amorphous Si₃N₄, at its (0001) face, is 0.70 eV (94%) over one laboratory's measurement. At the nitride's K centre (a dangling bond on Si with three N behind it), HSE06 had the neutral's spin on that Si, as measured, at 6 of 6 sites, and the measured negative U at 2 of 6 sites (with no value at 1). The mean of its two levels was 1.22 eV too low (27% of the gap). This is no independent check. In 162 cases drawn at random, a wider search from another seed found a top over 0.1 eV lower in r²SCAN for 11, by up to 1.05 eV (65% of its barrier). In 124 cases, VASP's r²SCAN barrier on the same structures differed by 0.01 eV on average (0.9%). A site alone was relaxed once from the clean stack's structure, with no search for lower forms. ", "notes": ["In r²SCAN the end reacted as it relaxed, so it was relaxed again with N179–H293 and N235–H294 held apart, at about a learned potential's distance. It is no minimum, and energies that count from it depend on that distance.", "In r²SCAN the program warned that the band's barrier is doubtful.", "In r²SCAN no point of the path is higher than its end, which stands for the top.", "In r²SCAN the path from the end has to climb at least 1.07 eV out of a well past the top, which is more than its barrier. So no rate is given that way.", "In r²SCAN the path passes a well of at least 1.07 eV, so it is more than one step, and only one of its tops was climbed.", "In r²SCAN the path dips at least 0.54 eV under its start on that side of the top, so the barrier from that dip is higher.", "The hybrids' values are single points on r²SCAN's path.", "In HSE06 and r²SCAN the top has a hole in the stack's own bands, or on atoms further from the site. Its energy then may depend on this thin cell, so no barrier or reaction energy uses it.", "In HSE06 and r²SCAN the end has a hole in the stack's own bands, or on atoms further from the site. Its energy then may depend on this thin cell, so no barrier or reaction energy uses it.", "In HISS the top has spin or a change of bonds elsewhere in the stack. Its energy then depends on this thin cell, so no barrier or reaction energy uses it.", "In HISS the end has spin or a change of bonds elsewhere in the stack. Its energy then depends on this thin cell, so no barrier or reaction energy uses it."], "conventions": "The reaction energy is the end's less the start's. Each is this route's own local minimum, with the reactants or the products side by side, and their lowest form can lie well under it. Atoms keep their numbers in the clean stack, but for added ones and the site's own H, which follow those, and z runs across the layers. Each near atom is given in one periodic image, so a bond may cross the cell's edge. An IAO charge is an atom's charge in our DFT code's intrinsic atomic orbitals. This thin cell's gap is wider than the bulk's, so it can hold a carrier on atoms that it would leave in a thick layer.", "bonds_in_r²SCAN": {"broken": ["N179–H293", "N183–H294"], "formed": ["H293–H294"]}, "eV over the neutral dangling bond alone, H₂ in the gas and a hole at the valence edge of Al₀.₂₅Ga₀.₇₅N": {"start": {"HSE06": -5.0, "HISS": -5.46, "r²SCAN": -4.23}}, "paths": {"r²SCAN": {"note": "These energies are of the electronic state that the band followed. With the atoms unmoved, the search for lower states lowered the top by 0.21 eV and the end by 0.21 eV. Only the start, top and end were searched.", "distance_along_it_angstrom": [0.0, 0.82, 1.87, 2.2, 3.48, 4.32, 5.18], "uncorrected_energy_eV": [0.0, 0.54, -0.54, -0.53, -0.3, 1.76, 4.82], "lengths_angstrom": {"N179–H293": [1.02, 1.02, 1.02, 1.02, 1.02, 1.04, 1.88], "N183–H294": [1.03, 1.27, 2.44, 2.49, 2.4, 2.28, 2.23], "N235–H294": [2.27, 1.55, 1.02, 1.02, 1.02, 1.34, 2.06], "H293–H294": [3.19, 3.19, 3.41, 3.13, 2.29, 1.5, 0.77]}}}, "hydrogen's_vibrations_in_r²SCAN": {"moving_atoms_with_all_others_held": ["H293", "H294"], "harmonic_modes_per_cm": {"start": [408, 1058, 1128, 1164, 3145, 3335], "top": [303, 495, 645, 695, 922, 3656], "end": [303, 495, 645, 695, 922, 3656]}, "zero_point_energy_to_add_eV": {"barrier": {"H": -0.218, "D": -0.154}, "reverse_barrier": {"H": 0.0, "D": 0.0}, "reaction_energy": {"H": -0.218, "D": -0.154}}}, "electrons_in_HSE06": {"gap of Al₀.₂₅Ga₀.₇₅N, eV": 3.72, "start": {"iao_charges": {"H293": 0.32, "H294": 0.32, "N179": -1.02, "N235": -1.12}}, "top": {"iao_charges": {"H293": -0.01, "H294": 0.07, "N179": -0.84, "N235": -1.09}, "hirshfeld_spins": {"N179": 0.56, "N261": 0.29, "N281": 0.16, "N5": 0.11}}, "end": {"iao_charges": {"H293": -0.01, "H294": 0.07, "N179": -0.84, "N235": -1.09}, "hirshfeld_spins": {"N179": 0.56, "N261": 0.29, "N281": 0.16, "N5": 0.11}}}, "ends_in_r²SCAN": {"start": [{"atom": "H293", "bonds_angstrom": {"N179": 1.02}}, {"atom": "H294", "bonds_angstrom": {"N183": 1.034}}, {"atom": "N179", "bonds_angstrom": {"H293": 1.02, "Si226": 1.706, "Si210": 1.744}, "bond_angles_degrees": [103.8, 112.2, 139.6]}, {"atom": "N235", "bonds_angstrom": {"Si189": 1.736, "Si223": 1.795, "Si195": 1.81}, "bond_angles_degrees": [82.4, 102.2, 137.4]}], "end": [{"atom": "H293", "bonds_angstrom": {"H294": 0.773}}, {"atom": "H294", "bonds_angstrom": {"H293": 0.773}}, {"atom": "N179", "bonds_angstrom": {"Si226": 1.65, "Si210": 1.663}, "bond_angles_degrees": [149.3]}, {"atom": "N235", "bonds_angstrom": {"Si189": 1.741, "Si195": 1.781, "Si223": 1.785}, "bond_angles_degrees": [84.7, 108.6, 141.6]}]}, "near_atoms_in_r²SCAN_angstrom": {"start": {"H294": [-0.37, -1.13, 0.26], "H293": [0.61, 0.08, -2.52], "N235": [-1.76, 0.39, -0.68], "N183": [0.06, -1.59, 1.08], "H184": [-0.57, -1.25, 1.83], "Si221": [1.69, -0.71, 1.48], "Si189": [-1.07, 1.98, -0.64], "N179": [1.44, 0.15, -1.92], "N244": [1.96, 1.03, 1.46], "N248": [-0.83, 2.25, 1.11], "N257": [0.17, 2.38, -1.73], "N251": [2.79, -1.1, 0.08], "Si226": [2.17, -1.37, -1.66], "Si223": [-2.31, -0.78, -1.93], "Si210": [1.87, 1.84, -2.01], "Si195": [-3.28, 1.3, -0.31], "Si204": [-0.6, -3.57, 0.85], "N270": [-1.36, -1.94, -2.89], "N268": [-3.23, -2.14, -1.11], "N273": [-2.75, 2.82, -0.91], "N177": [-2.5, 0.32, -3.35], "N259": [-3.67, 1.57, 1.34], "H178": [-1.77, 0.01, -4.01], "N250": [-4.34, 0.22, -0.98], "N277": [3.13, -1.74, -3.06], "N264": [2.88, 2.15, -3.45]}, "top, those over 0.1 Å from the start": {"H294": [0.0, 0.0, 0.0], "H293": [0.61, 0.19, -0.44], "N235": [-1.86, 0.47, -0.76], "N183": [0.2, -1.86, 1.21], "H184": [-0.56, -1.36, 1.69], "Si221": [1.64, -0.83, 1.49], "N179": [1.63, 0.17, -2.02], "Si204": [-0.5, -3.48, 0.87]}, "end, those over 0.1 Å from the start": {"H294": [0.0, 0.0, 0.0], "H293": [0.61, 0.19, -0.44], "N235": [-1.86, 0.47, -0.76], "N183": [0.2, -1.86, 1.21], "H184": [-0.56, -1.36, 1.69], "Si221": [1.64, -0.83, 1.49], "N179": [1.63, 0.17, -2.02], "Si204": [-0.5, -3.48, 0.87]}}, "other_routes_in_r²SCAN": ["Its top lies 4.34 eV under the given one's, and in it Si217–N270 also breaks, N270–H293 also forms and H293–H294 doesn't change as named."], "run_times": ["r²SCAN relaxation in our DFT code (292 atoms): 58 s on 16 vCPUs (AMD EPYC).", "r²SCAN single point with a search for lower states in our DFT code, 4 runs (291 to 293 atoms): 137 to 1,314 s each on 16 vCPUs (AMD EPYC, Intel Xeon).", "sketches of the reaction's routes from a model of springs: 6 s on 2 vCPUs (AMD EPYC).", "searches for saddles and their ends with a learned potential, and not DFT (293 atoms): 106 s on one shared H100.", "r²SCAN single point in our DFT code, 4 runs (293 atoms): 69 to 143 s each on 16 vCPUs (Intel Xeon).", "r²SCAN relaxation of a reaction's end in our DFT code, 9 runs (291 to 293 atoms): 169 to 381 s each on 16 vCPUs (AMD EPYC, Intel Xeon).", "r²SCAN elastic band in our DFT code, 2 runs (293 atoms): 2,093 to 3,490 s each on 16 vCPUs (Intel Xeon).", "HSE06 single point with a search for lower states in our DFT code (293 atoms): 15,218 s on 32 vCPUs (Intel Xeon).", "HSE06 single point with a search for lower states in our DFT code (292 atoms): 33 s on one H200.", "HSE06 single point with a search for lower states in our DFT code, 2 runs (291 to 293 atoms): 36 to 49 s each on one H100.", "HISS single point with a search for lower states in our DFT code, 3 runs (291 to 293 atoms): 50 to 101 s each on one H100.", "HISS single point with a search for lower states in our DFT code (292 atoms): 67 s on one H200.", "r²SCAN displacements of hydrogen in our DFT code, 2 runs (293 atoms): 309 to 414 s each on 16 vCPUs (AMD EPYC, AMD EPYC 9R45)."]}